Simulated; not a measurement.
{"property": "core-level binding energies and their shifts (XPS)", "surface": "bare Cu(111)", "species": "GeH4 (germane), after a reaction on the surface. It is split into GeH3 (bonded to the surface's Cu) and H (bonded to the surface's Cu). Within the adsorbate 1 Ge–H bond opened.", "structure_from": "r²SCAN+rVV10 in our DFT code relaxed it, after a search with a learned potential. That search was for the whole adsorbate and met this product on the way, so other products may lie lower, and the barrier to it wasn't calculated. In that functional it lies at -1.17 eV from the clean slab and the free adsorbate.", "series": ["Core levels of the products of the adsorption of the hydrides of Ge, As, Se and Br on bare Cu(111), changing the element", "Core levels of the products of the adsorption of compounds of Ge on bare Cu(111), changing the ligands", "Core levels of the products of the adsorption of the compounds MH4 on bare Cu(111), changing the central atom M", "Core levels of the products of the adsorption of GeH4 on the close-packed faces of bare metals, changing the metal", "Core levels of the products of the adsorption of GeH4 on the metals, nitrides and oxides that meet in selective deposition, changing the surface"], "slab": "The slab was cut from the bulk crystal, with 4 atomic layers. The lowest 2 are held at the bulk's places. Here its cell has 64 Cu, Ge and 4 H in all, on 0.88 nm², which makes 1.14 of the added species per nm².", "definition": "A binding energy is the energy that takes one electron out of that atom's core shell, with the other electrons relaxed and the nuclei held, as in the main line of an X-ray photoelectron spectrum (XPS). It counts from the Fermi level. For a shift from a gas, the clean face's work function is added. A shift is this line less the other, so that a positive one is a higher binding energy. Its initial-state part is the change in the depth of the shell's Kohn–Sham level without a hole, and its final-state part is the rest, which is negative where the hole is better screened. Satellites, multiplets and vibrations are left out.", "method": "Plane-wave PAW DFT in VASP 6.6.1, in r²SCAN, RPBE and PBEsol, all on that one structure, with a cutoff of 450 eV, real-space projectors, Gaussian smearing of 0.15 eV, a shifted 4×4 mesh, and the Coulomb kernel cut off across the vacuum. The PAW files are Cu, Ge_d and H. Each energy is the difference of two self-consistent total energies, with and without the hole (ΔSCF). The hole is spherical and has no spin, and the rest of the core is frozen. The runs have no spin. The electron goes to the Fermi level. Our own classical correction, for a charge and its mirror image with the calculated dipole, takes out the repulsion of the hole's periodic images. Ge's 3d shell is in the valence, so a hole in its 3p shell stands in for one in 3d. Charges are Bader's, from critic2, and count the hole's own. They're only a rough guide to a shift, since a hole makes its atom's basin swell, and the border between two atoms of one element moves easily. So a species' gain of Bader electrons overstates what the hole draws from the slab, most of all where its atom is bonded to the surface. A bond here is a distance within about 0.4 Å of the sum of two covalent radii.", "scale": "The calculation gives only differences, so each functional is made to match one measured line of each element, which no shift depends on: Ge 3d5/2 at 36.85 eV in GeH4 gas (our estimate from the unresolved doublet's 36.9 eV in Perry and Jolly, 1973, on a later calibration); Cu 2p3/2 at 932.7 eV from the Fermi level in copper (as given by the X-Ray Data Booklet).", "known_errors": "Our lab check was on faces of metals, clean and with atoms or small molecules. r²SCAN missed 19 measured shifts of the substrate's own top atoms by 0.07 eV on average, or 20% of their mean size (RPBE by 0.06 eV and PBEsol by 0.06 eV), and by 0.1 at most, and had the right sign in 15 of the 15 of 0.2 eV or more. It missed 34 binding energies by 0.20 eV on average, or 0.05% (RPBE by 0.26 eV and PBEsol by 0.27 eV), and by 0.7 at most. In a change of those from one species or surface to another it missed by 0.29 eV, or 23% of the changes' mean size. That met our own marks. It had no case like this one, with such a species on this sort of substrate, so these values' errors may be larger. On the molecules by which we chose the PAW files, r²SCAN's shifts differed on average from those of all-electron PySCF, whose whole core relaxes, by 0.04 eV for Ge (1%; 5 molecules; 0.10 eV in the final-state part alone) and 0.09 eV for Cu (16%; 3 molecules; 0.10 eV in the final-state part alone). In tests on Al, Cu or Ru, a line moved by 0.02 eV on average and 0.07 at most with the holes twice as far apart, at the same coverage (6 holes, in PBEsol); by 0.01 eV on average and 0.02 at most with a finer k-mesh (6 holes, in PBEsol); by 0.04 eV on average and 0.14 at most with a cutoff of 600 eV and exact projectors (6 holes, in r²SCAN). At the top of a tall species the holes' distance moved one by 0.11 eV. No thicker slab of a metal was tested. No shift of a surface species from a free molecule was checked against measurements, and such a one also has the error of the face's vacuum level. The lines are for this coverage, and include the field of the species in the other cells. In three PBEsol tests outside metals, a quarter of the coverage moved a line by 0.14 to 0.37 eV, or 14 to 27% of the species' change to the vacuum level. A line also depends on its structure: bonds 0.02 Å shorter moved one molecule's Hf 4f by 0.22 eV.", "substrate": {"about": "Its own lines are of a hole in a supercell of 64 atoms of the bulk crystal, at the slab's calculated lattice. The scales' crystals have lattices of their own, so even a pure metal's line can differ a little from the one that sets its scale.", "binding_energy_eV": {"Cu 2p3/2": {"r²SCAN": 932.8, "RPBE": 932.81, "PBEsol": 932.81}}, "clean_face's_work_function_eV": {"r²SCAN": 4.85, "RPBE": 4.61, "PBEsol": 4.92}, "work_function_with_the_species_in_r²SCAN_eV": 4.69}, "lines": [{"line": "Ge 3d5/2", "atom": "Ge1", "which_is": "Ge in GeH3, bonded to 3 H, and to 3 Cu of the surface", "atoms_like_it_with_itself": 1, "bond_lengths_ang": {"H": [1.53, 1.53, 1.65], "surface Cu": [2.44, 2.47, 2.56]}, "height_over_the_clean_face's_outermost_heavy_atom_ang": 2.1, "binding_energy_eV": {"r²SCAN": 29.29, "RPBE": 29.39, "PBEsol": 29.34}, "shifts": [{"from": "free GeH4's Ge bonded to 4 H", "eV": {"r²SCAN": -2.71, "RPBE": -2.85, "PBEsol": -2.59}, "initial-state_part_in_r²SCAN_eV": 0.71, "final-state_part_in_r²SCAN_eV": -3.42}], "in_r²SCAN": {"bader_charge_without_and_with_the_hole_e": [0.78, 0.68], "species'_gain_of_bader_electrons_with_the_hole": 0.8, "correction_for_the_hole's_images_already_included_eV": -0.01}}, {"line": "Cu 2p3/2", "atom": "Cu2", "which_is": "surface Cu bonded to H and 9 Cu, and to Ge of the species", "atoms_like_it_with_itself": 1, "bond_lengths_ang": {"H": [1.75], "Cu": "2.49 to 2.60", "species Ge": [2.47]}, "height_over_the_clean_face's_outermost_heavy_atom_ang": 0.1, "binding_energy_eV": {"r²SCAN": 932.89, "RPBE": 932.89, "PBEsol": 932.91}, "shifts": [{"from": "the substrate's own line", "eV": {"r²SCAN": 0.08, "RPBE": 0.08, "PBEsol": 0.09}, "initial-state_part_in_r²SCAN_eV": 0.09, "final-state_part_in_r²SCAN_eV": -0.01}], "in_r²SCAN": {"bader_charge_without_and_with_the_hole_e": [0.07, 0.58], "correction_for_the_hole's_images_already_included_eV": 0.0}}, {"line": "Cu 2p3/2", "atom": "Cu3", "which_is": "surface Cu bonded to H and 9 Cu", "atoms_like_it_with_itself": 3, "bond_lengths_ang": {"H": [1.73], "Cu": "2.50 to 2.56"}, "height_over_the_clean_face's_outermost_heavy_atom_ang": 0.0, "binding_energy_eV": {"r²SCAN": 932.69, "RPBE": 932.71, "PBEsol": 932.71}, "shifts": [{"from": "the substrate's own line", "eV": {"r²SCAN": -0.11, "RPBE": -0.11, "PBEsol": -0.1}, "initial-state_part_in_r²SCAN_eV": -0.17, "final-state_part_in_r²SCAN_eV": 0.06}], "in_r²SCAN": {"bader_charge_without_and_with_the_hole_e": [0.08, 0.57], "correction_for_the_hole's_images_already_included_eV": 0.0}}, {"line": "Cu 2p3/2", "atom": "Cu4", "which_is": "surface Cu bonded to 9 Cu, and to Ge of the species", "atoms_like_it_with_itself": 2, "bond_lengths_ang": {"Cu": "2.48 to 2.57", "species Ge": [2.56]}, "height_over_the_clean_face's_outermost_heavy_atom_ang": 0.0, "binding_energy_eV": {"r²SCAN": 932.71, "RPBE": 932.72, "PBEsol": 932.71}, "shifts": [{"from": "the substrate's own line", "eV": {"r²SCAN": -0.1, "RPBE": -0.09, "PBEsol": -0.1}, "initial-state_part_in_r²SCAN_eV": -0.17, "final-state_part_in_r²SCAN_eV": 0.07}], "in_r²SCAN": {"bader_charge_without_and_with_the_hole_e": [0.01, 0.51], "range_of_the_like_atoms'_initial-state_shifts_from_this_one_eV": [0.0, 0.21], "correction_for_the_hole's_images_already_included_eV": 0.0}}], "agreement_of_the_functionals": {"shifts_whose_sign_they_agree_on": 2, "shifts_whose_sign_they_disagree_on": 0, "other_shifts_within_0.1_eV_of_zero_in_one_or_more": 2, "their_mean_span": "0.07 eV, or 10% of the shifts' mean size"}, "clean_face's_top_atoms'_binding_energies_in_r²SCAN_eV": ["Cu bonded to 9 Cu, 0.0 Å deep: 932.48", "Cu bonded to 12 Cu, 2.0 Å deep: 932.77"], "structure": {"about": "In Å, with z along the outward normal. The atoms with lines are numbered, and the rest of the species and the slab's nearest atoms follow.", "cell_ang": [[10.07, 0.0, 0.0], [-5.035, 8.721, 0.0], [0.0, 0.0, 20.0]], "atoms": ["Ge1 0.00 0.00 0.00", "Cu2 -1.25 0.88 -1.94", "Cu3 6.30 0.82 -2.02", "Cu4 1.32 0.80 -2.04", "H -0.57 -1.05 0.96", "H 0.93 0.90 0.83", "H -1.30 0.99 -0.19", "H 6.32 -0.63 -1.08", "Cu 0.07 -1.36 -2.03", "Cu 3.80 0.84 -2.06", "Cu 2.55 1.54 -4.08", "Cu -2.50 3.04 -2.07", "Cu 5.09 1.55 -4.09", "Cu 2.57 -1.37 -2.06", "Cu 5.07 -1.36 -2.01", "Cu 0.04 1.54 -4.07", "Cu 0.04 3.04 -2.08", "Cu -2.46 1.53 -4.05", "Cu 1.31 -0.63 -4.12", "Cu 5.06 3.01 -2.06", "Cu 7.56 -1.37 -2.04", "Cu 2.55 3.01 -2.07", "Cu 6.34 -0.63 -4.12", "Cu -1.22 -0.62 -4.05", "Cu 3.83 -0.63 -4.07", "Cu -1.21 3.73 -4.10", "Cu -3.73 3.73 -4.10", "Cu 1.31 3.73 -4.10"]}, "run_times": ["the ground state of a slab in VASP, in PBEsol and then RPBE and then r²SCAN (69 atoms): 1,647 s on 16 vCPUs (AMD EPYC).", "a core hole of a slab in VASP, in PBEsol and then RPBE and then r²SCAN, 4 runs (69 atoms): 1,109 to 1,536 s each on 16 vCPUs (AMD EPYC, Intel Xeon)."]}